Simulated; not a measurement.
{"material": "amorphous Al₅₁Zr₂₉Hf₂₀ oxide", "family": "amorphous high-κ oxides", "design": {"base": "Al", "second": "Hf", "second_percent": 20, "third": "Zr", "third_percent": 29, "fourth": null, "fourth_percent": 0, "nitrogen": 0}, "nominal_atomic_percent": {"Al": 18.58, "Hf": 7.29, "O": 63.57, "Zr": 10.56}, "method": "The learned potential PET-MAD-S 1.6 cooled 6 melts of about 97 atoms (starting temperature 3400 to 4200 K) at 74 to 92 K/ps, with its pressure corrected to DFT's, to 45% of their starting temperature, and then to 300 K in a few ps. r²SCAN+rVV10 then relaxed each glass's atoms and volume at 0 K. Springs kept the hot anions from pairing. So fast a quench leaves more disorder than a real glass has, and the composition may really crystallise or unmix. VASP then calculated the cells in r²SCAN+rVV10 at one k-point, without spin. A cell counts as relaxed if no force is over 0.15 eV/Å. A learned potential proposes how the ions follow a strain or a field, and directions in which it slides are pinned. That can leave one cell's modulus a fifth too high. The moduli are Voigt's averages, an upper bound. Neighbours are counted within 1.32 times the cation's usual distance to its three nearest anions, and their means are over the cations. The mean bond length averages each kind of bond's median. The formation energy is from the elements' crystals and molecules, whose runs had their own cutoff and k-meshes, with no correction. The electrons' responses are plain r²SCAN's. The spectrum is of independent electrons on a finer mesh, with the empty bands raised by HSE06's shift. Tauc's line is fitted where α is 30,000 to 200,000 per cm, and no gap is given where it ends well below the cells' lowest transitions. The index is at 633 nm, from ε∞ in a finite field, with that spectrum's dispersion.", "check_against_measurements": {"summary": "Against measurements on dense films and bulk glasses of oxides and oxynitrides, this method's mean error, and its root-mean-square error in a change, were: density 1% low and 5% (45 cases); Young's modulus 18% low and 21% (29 cases); index 1% high and 3% (34 cases); dielectric constant κ 3% low and 37% (76 cases); Tauc gap 13% low and 23% (31 cases, and 1 with no value). Over amorphous materials of all sorts, they were 1% high and 2% for 50 bond lengths, and 1% high and 13% for 53 coordination numbers. No formation energy or thermal conductivity was compared.", "properties": {"density": {"bar": "met", "least_change_taken_as_resolved": "12%"}, "Young's modulus": {"bar": "missed, with an error in a change of 21% (23% among films), against a bar of 11% and 64% for predicting no change", "least_change_taken_as_resolved": "26%"}, "refractive index": {"bar": "missed, with an error in a change of 4.1% among films, against a bar of 3.5% and 19% for predicting no change", "least_change_taken_as_resolved": "7%"}, "dielectric constant κ": {"bar": "missed, with an error in a change of 37% (45% among films), against a bar of 15% and 90% for predicting no change", "least_change_taken_as_resolved": "57%"}, "Tauc gap": {"bar": "missed, with an error in a change of 23%, against a bar of 9% and 39% for predicting no change", "least_change_taken_as_resolved": "26%"}, "mean bond length": {"bar": "missed, with an error in a change of 2.7% among films, against a bar of 2% and 22% for predicting no change", "least_change_taken_as_resolved": "4%"}, "mean coordination number": {"bar": "missed, with an error in a change of 13% (15% among films), against a bar of 10% and 69% for predicting no change", "least_change_taken_as_resolved": "17%"}}}, "density_g_per_cm3": {"mean": 5.383, "standard_error": 0.059, "cells": 6}, "youngs_modulus_gpa": {"mean": 152.79, "standard_error": 6.415, "cells": 6}, "refractive_index": {"mean": 1.948, "standard_error": 0.009, "cells": 4}, "static_dielectric_constant": {"mean": 15.159, "standard_error": 0.363, "cells": 4}, "tauc_gap_ev": {"mean": 5.388, "standard_error": 0.043, "cells": 4}, "mean_coordination": {"mean": 5.406, "standard_error": 0.073, "cells": 6}, "mean_bond_length_angstrom": {"mean": 1.986, "standard_error": 0.004, "cells": 6}, "formation_energy_ev_per_atom": {"mean": -3.453, "standard_error": 0.008, "cells": 6}, "reuss_lower_bound_on_youngs_modulus_gpa": 129.989, "neighbours": {"Al": {"O": {"number": 4.5, "median_distance_angstrom": 1.802}}, "Hf": {"O": {"number": 6.286, "median_distance_angstrom": 2.105}}, "O": {"Al": {"number": 1.314, "median_distance_angstrom": 1.802}, "Hf": {"number": 0.714, "median_distance_angstrom": 2.105}, "Zr": {"number": 1.07, "median_distance_angstrom": 2.133}}, "Zr": {"O": {"number": 6.387, "median_distance_angstrom": 2.133}}}, "spectrum": {"note": "Near and below the gap it includes the defect states that so fast a quench leaves.", "photon_energy_ev": [4.4, 4.9, 5.4, 5.9, 6.4, 6.9, 7.4, 7.9, 8.4], "epsilon_2": [0.0, 0.0, 0.027, 0.322, 1.046, 2.07, 2.958, 3.572, 3.852]}, "notes_on_the_results": {"remarks": ["HSE06's highest filled and lowest empty levels at Γ, which may be a defect's, lie 5.37, 5.06, 5.29, 5.64 eV apart in the cells. It puts the six levels on each side of the gap 1.18 eV further apart, on average, than r²SCAN does.", "Tauc's line is fitted to the cells' mean r²SCAN spectrum of independent electrons, raised by that much, where α is 30,000 to 200,000 cm⁻¹. α first reaches 10,000 cm⁻¹ at 5.60 eV and 100,000 cm⁻¹ at 6.25 eV.", "The cells' own indices are 1.953, 1.927, 1.971, 1.942, and those cells' mean density is 5.430 g/cm³."]}, "run_times": ["melt and quench on the learned potential PET-MAD-S 1.6 (with VASP's single points, to correct its pressure), 6 runs (96 to 99 atoms): 3,174 to 14,586 s each on 4 vCPUs (AMD EPYC, Intel Xeon).", "r²SCAN+rVV10 relaxation in VASP, 6 runs (96 to 99 atoms): 242 to 354 s each on 16 vCPUs (AMD EPYC).", "r²SCAN response to a field in VASP, 4 runs (96 to 99 atoms): 1,216 to 1,468 s each on 16 vCPUs (AMD EPYC).", "r²SCAN+rVV10 force constants in VASP, 4 runs (96 to 99 atoms): 488 to 657 s each on 16 vCPUs (AMD EPYC).", "r²SCAN+rVV10 elastic constants in VASP, 6 runs (96 to 99 atoms): 667 to 2,979 s each on 16 vCPUs (AMD EPYC, Intel Xeon).", "HSE06 levels in VASP, 4 runs (96 to 99 atoms): 133 to 236 s each on 16 vCPUs (AMD EPYC, Intel Xeon).", "r²SCAN optical spectrum in VASP, 4 runs (96 to 99 atoms): 586 to 1,204 s each on 16 vCPUs (AMD EPYC, Intel Xeon)."]}